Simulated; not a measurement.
{"formula": "Bi2O2(SO4)", "space_group": "C2/c", "property": "surface energy and band edges", "of": {"face": "(1 1 0)", "termination": "O (out of 5 O), with O (out of OS) at 0.73 Å, S (out of OS) at 1.15 Å, 4 O (out of 5 O) at 1.96 Å and Bi at 2.24 Å beneath it as cut"}, "method": {"name": "r²SCAN on a slab, with HSE06 for the band edges that are marked so", "program": "dft", "known_error": "In our tests on ten faces, ionisation energies were on average 0.4 eV off in HSE06 and 0.8 in r²SCAN, and up to 1.1 and 1.7 too low (MgO), and seven faces' affinities 0.3 and 0.4 eV off on average, and up to 0.9 and 1.2; the surface energy is untested."}, "notes": ["The band edges are the crystal's own, and leave out the face's states in the gap.", "The cut isn't flat, but goes round some atoms.", "The slab is bare and stoichiometric. A learned potential (PET-OMat) chose its cut and starting positions, from which r²SCAN relaxed it, with its middle held. A reconstruction may have been missed.", "The remaining notes are on the crystal's structure and ground state.", "With spin–orbit coupling a gap in r²SCAN is usually too narrow, so it needn't be nearer the real one than the gap without."], "caution": "Some of these results are doubtful; see the notes after them.", "structure": {"cell": {"a": 14.227, "b": 4.229, "c": 8.191, "beta": 106.66}, "sites": [["Bi", "8f", 0.1678, -0.0115, 0.0833], ["S", "4e", 0, 0.4499, 0.25], ["O", "8f", 0.0084, 0.246, 0.4006], ["O", "8f", 0.09, 0.3561, 0.7826], ["O", "8f", 0.248, 0.4735, 0.622]], "relaxed_in": "r²SCAN", "starting_structure": "a calculated one from the Open Quantum Materials Database", "slab": {"atoms": 90, "thickness_A": 20.2, "surface_cell": {"a": 7.42, "b": 8.19, "gamma": 105.9}}}, "values": {"surface_energy_J_per_m2": 0.48, "ionisation_energy_eV": 7.74, "electron_affinity_eV": 4.4, "ionisation_energy_hse06_eV": 8.29, "electron_affinity_hse06_eV": 4.26, "gap_at_face_eV": 3.2, "filled_surface_states_above_valence_top_eV": 0.14, "tensile_surface_stress_averaged_over_directions_N_per_m": 0.3, "outer_atoms_move_out_from_slab_middle_A": {"O": 0.21}}, "ground_state": {"method": "r²SCAN", "program": "dft", "energy_above_hull_meV_per_atom": 0, "magnetic_order": "none"}, "notes_on_the_results": {"notes": ["The surface energy isn't converged with thickness: a thinner slab gives 0.58 J/m².", "The cut breaks 13.7 Bi–O (2.24 to 2.65 Å) bonds per nm², besides 6.8 Bi–O (2.85 Å) contacts, for the two new faces together.", "The values leave out spin–orbit coupling, which takes the crystal's gap from 3.34 to 2.69 eV, and can move both band edges.", "Another cut of this face gives 0.47 J/m².", "The remaining notes are on the crystal's structure and ground state.", "Without spin–orbit coupling, a wide gap in r²SCAN of an oxide of Bi is typically within about 10% of the measured edge of absorption."]}, "run_times": {"this_property": ["The learned potential PET-OMat, first guess at the structure, which DFT may not use (18 atoms): 14 s on 4 vCPUs (AMD EPYC).", "The learned potential PET-OMat, screening and relaxations of candidate slabs, 4 runs (at most 128 atoms): from 86 s (1 face) to 9.4 min (12 faces) on 16 vCPUs (AMD EPYC), summing to 15 min.", "r²SCAN relaxation in a fixed cell, 8 runs (cell with vacuum): from 23 s (36 atoms, 12 k-points, 9 steps) to 66 s (90 atoms, 6 k-points, 10 steps) on 16 vCPUs (AMD EPYC), summing to 4.7 min.", "r²SCAN single point, 10 runs (cell with vacuum): from 9 s (36 atoms, 15 k-points) to 37 s (90 atoms, 9 k-points) on 16 vCPUs, summing to 2.9 min.", "r²SCAN single point, 5 runs: from 11 s (18 atoms, 54 k-points) to 16 s (36 atoms, 6 k-points, cell with vacuum) on 4 vCPUs (AMD EPYC), summing to 67 s.", "r²SCAN single point with band energies, 4 runs (cell with vacuum): from 26 s (54 atoms, 15 k-points, bands at 26 k-points) to 79 s (90 atoms, 9 k-points, bands at 20 k-points) on 16 vCPUs (AMD EPYC), summing to 3.5 min.", "r²SCAN single point with band energies, 2 runs (18 atoms, bands at 1 k-point): 7 s (25 k-points) and 7 s (36 k-points) on 4 vCPUs (AMD EPYC).", "HSE06 single point with band energies (18 atoms, 25 k-points, bands at 5 k-points): 20 s on 16 vCPUs (AMD EPYC).", "HSE06 single point, 4 runs (cell with vacuum): from 3.2 min (36 atoms, 6 k-points) to 11 min (54 atoms, 4 k-points) on 16 vCPUs (AMD EPYC), summing to 28 min.", "Together these used 15 vCPU-hours.", "These runs were for 4 cuts of its faces together."]}}